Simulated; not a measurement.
{"formula": "Gd2RhAl3", "space_group": "P6_3/mmc", "property": "magnetic ground state among collinear orders", "method": {"name": "r²SCAN", "program": "dft", "known_error": "On compounds whose moments are Gd's in our tests, it told rightly whether a magnet has a net moment or is an antiferromagnet in 74 of 88, and gave a net moment to 14 of the 68 antiferromagnets. Its competing phases and elements may have used any of our builds. Put on one zero, their energies agreed within 0.13 meV per atom in nine of ten, but about one magnetic run in fifty ended in another state."}, "notes": ["The moments are spins alone, and a site's is that within a sphere whose radius is about 0.4 of its atom's shortest bond.", "r²SCAN can choose the wrong magnetic order in a metal."], "caution": "Some of these results are doubtful; see the notes after them.", "structure": {"cell": {"a": 5.575, "c": 8.677}, "sites": [["Gd", "4f", "1/3", "2/3", 0.0555], ["Rh", "2a", 0, 0, 0], ["Al", "6h", 0.8381, 0.6762, 0.25]], "relaxed_in": "r²SCAN", "starting_structure": "a calculated one from the Alexandria database"}, "values": {"magnetic_order": "antiferromagnetic", "kind_of_order_is_decided_in_this_method": false, "net_moment_μB_per_formula_unit": 0.0, "site_moments_μB": {"Gd": [7.25, -7.25]}, "list_of_orders": [{"order": "the ground state's order (spins opposed in 2/3 of the Gd–Gd pairs at 3.36 Å and none at 3.38 Å)", "energy_meV_per_magnetic_atom": -5.5}, {"order": "parallel spins", "energy_meV_per_magnetic_atom": 0}, {"order": "spins opposed in 1/3 of the Gd–Gd pairs at 3.36 Å and none at 3.38 Å", "energy_meV_per_magnetic_atom": 6.9}, {"order": "spins opposed in half of the Gd–Gd pairs at 3.36 Å and none at 3.38 Å", "energy_meV_per_magnetic_atom": 13.5}, {"order": "spins opposed in all of the Gd–Gd pairs at 3.36 Å and none at 3.38 Å", "energy_meV_per_magnetic_atom": 22}]}, "ground_state": {"method": "r²SCAN", "program": "dft", "energy_above_hull_meV_per_atom": 0}, "notes_on_the_results": {"notes": ["By their coarse meshes of k-points, the list's energies can be several meV off.", "The magnetic order is undecided, since the lowest states are too close to rank with confidence. One of them has a net moment of 14.8 μB per formula unit, and the values are for another. Spins are opposed in 2/3 of the Gd–Gd pairs at 3.36 Å and in none at 3.38 Å. The spins form alternating (110) layers, 2.8 Å apart.", "This is the lowest state found from ten collinear starts. The list's distances and energies, per Gd, are from rougher runs with fewer k-points, on the structure relaxed from parallel spins. With the two compared states relaxed and with the full k-points, this state lies 1.6 meV per Gd below parallel spins. The list leaves out further states, from +38 up."]}}